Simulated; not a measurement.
{"formula": "GdPt", "space_group": "Pnma", "property": "relaxed structure and ground state", "method": {"name": "RPBE", "program": "dft", "in_general": "The crystal is relaxed with density functional theory in a plane-wave PAW code, using RPBE, a GGA functional, with spin. DFT starts from a learned potential's guess (PET-MAD or PET-OMat) where that lies near the starting structure, and from the starting structure too where the guess goes far. A few collinear magnetic orders are tried wherever a moment survives, and the relaxation keeps the starting symmetry unless such an order lowers it. All this is at 0 K, for perfectly ordered crystals, without zero-point energy, spin–orbit coupling, a Hubbard U or long-range dispersion forces."}, "caution": "Some of these results are doubtful; see the notes after them.", "values": {"volume_Å3_per_atom": 23.62, "density_g_per_cm3": 12.38, "formation_energy_eV_per_atom": -1.214, "band_gap_eV": 0.0, "magnetic_order": "ferromagnetic", "net_spin_moment_μB_per_formula_unit": 7.15, "largest_atomic_spin_moment_μB": 6.98}, "structure": {"cell": {"a": 7.269, "b": 4.563, "c": 5.697}, "sites": [["Gd", "4c", 0.1823, 0.25, 0.1407], ["Pt", "4c", 0.0436, 0.25, 0.6545]], "relaxed_in": "RPBE", "starting_structure": "a measured one from the Crystallography Open Database", "before_relaxation": {"space_group": "Pnma", "cell": {"a": 7.164, "b": 4.458, "c": 5.574}, "sites": [["Gd", "4c", 0.185, 0.25, 0.144], ["Pt", "4c", 0.04, 0.25, 0.653]]}}, "measured": ["Measured at an unlisted temperature: a = 7.164 Å, b = 4.458 Å and c = 5.574 Å (Acta Crystallographica 14, 946, 1961; COD 2310168). The relaxed volume is 6.2% larger. In the measured cell, the relaxed fractional coordinates put every atom within 0.03 Å of its measured place."], "notes_on_the_results": {"notes": ["Relaxed GdPt: space group Pnma, 8 atoms in the primitive cell, 23.62 Å³ per atom, 12.38 g/cm³", "Neighbours: Gd has 7 Pt at 2.95 to 3.12 Å and 8 Gd (4 at 3.78, 2 at 3.84 and 2 at 3.85 Å). Pt has 7 Gd at 2.95 to 3.12 Å and 2 Pt at 2.95 Å.", "Formation energy: −1.214 eV per atom, from ferromagnetic hcp Gd (space group P6_3/mmc) and fcc Pt (space group Fm-3m).", "Magnetism: undecided, since the lowest states are too close to rank with confidence. One has opposed spins and no net moment, and the results here are for another, which is ferromagnetic, with a net moment of 7.15 μB per formula unit (μ₀M = 1.764 T). The moments within atomic spheres, whose radii are about 0.4 of each atom's shortest bond and so grow with it, are Gd 6.98 μB.", "This is the lowest state found from 13 collinear starts. On the structure relaxed from parallel spins, rougher runs with fewer k-points give the states these energies in meV per Gd, by the share of Gd–Gd pairs that are opposed: half at 3.78 Å, none at 4.56 Å and none at 5.39 Å, −0.6; parallel, 0; all at 3.78 Å, none at 4.56 Å and none at 5.39 Å, 0.0; half at 3.78 Å, all at 4.56 Å and half at 5.39 Å, +0.1. With the full k-points, and relaxed only where that promised a gain, the best other state lies 0.1 meV per Gd higher. The list leaves out further states, from +0.3 up.", "Band gap (RPBE): none, so it is a metal. The density of states at the Fermi level, averaged over about 0.1 eV, is 0.66 per eV per atom. Its spin polarisation is 3%, in favour of the minority spin."]}, "run_times": {"this_calculation": ["RPBE single point, 12 runs (8 atoms, spin-polarised): from 9 s (210 k-points, light settings) to 33 s (480 k-points) on 4 vCPUs (AMD EPYC), summing to 3.5 min.", "RPBE single point, 10 runs (spin-polarised): from 9 s (16 atoms, 105 k-points, light settings) to 37 s (8 atoms, 576 k-points) on 16 vCPUs, summing to 2.8 min.", "RPBE relaxation (8 atoms, 200 k-points, spin-polarised, 5 steps): 10 s on 16 vCPUs (Intel Xeon).", "RPBE single point with band energies (8 atoms, 576 k-points, bands at 222 k-points, spin-polarised): 23 s on 16 vCPUs (Intel Xeon).", "Together these used 68 vCPU-minutes."]}}